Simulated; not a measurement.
{"formula": "NiS6Br2", "space_group": "P-1", "property": "relaxed structure and formation energy", "method": {"name": "r²SCAN+rVV10", "program": "dft", "known_error": "On crystals of molecules or chains in our tests, it missed measured formation enthalpies by 0.07 eV per atom and volumes by 3% on average. Its competing phases and elements may have used any of our builds. Put on one zero, their energies agreed within 0.13 meV per atom in nine of ten, but about one magnetic run in fifty ended in another state."}, "notes": ["The hull is built from a list of measured and predicted phases of these elements, in the same method. Most of those were relaxed by a learned potential and then loosely by DFT, which in a few left the potential's cell as it was.", "In our tests the cohesive energies of 22 transition metals missed by 0.4 eV per atom on average, and a compound carries its elements' errors in proportion.", "A label such as S1 counts that element's sites, in the structure's order.", "Our list of phases has no other structure of this formula, so none was compared."], "caution": "Some of these results are doubtful; see the notes after them.", "structure": {"cell": {"a": 4.177, "b": 7.189, "c": 7.814, "alpha": 61.18, "beta": 87.12, "gamma": 81.68}, "sites": [["Ni", "1a", 0, 0, 0], ["S", "2i", 0.062, 0.2529, 0.2613], ["S", "2i", 0.1304, 0.0134, 0.7226], ["S", "2i", 0.1568, 0.7262, 0.5079], ["Br", "2i", 0.4025, 0.7073, 0.1285]], "relaxed_in": "r²SCAN+rVV10", "before_relaxation": {"source": "a calculated one from the Open Quantum Materials Database", "space_group": "P-1", "cell": {"a": 4.689, "b": 7.479, "c": 7.845, "alpha": 61.94, "beta": 89.96, "gamma": 82.01}, "sites": [["Ni", "1a", 0, 0, 0], ["S", "2i", 0.0576, 0.2379, 0.2672], ["S", "2i", 0.1269, 0.0103, 0.7292], ["S", "2i", 0.1285, 0.736, 0.508], ["Br", "2i", 0.3588, 0.7158, 0.1414]]}}, "values": {"formation_energy_eV_per_atom": -0.134, "energy_above_hull_meV_per_atom": 97, "cohesive_energy_eV_per_atom": 3.06, "band_gap_eV": 0.81, "gap_is_direct": false, "least_direct_gap_eV": 0.86, "density_g_per_cm3": 3.35, "volume_Å3_per_atom": 22.6, "magnetic_order": "none", "dimensions_of_bonding": 1, "is_polar": false, "nearest_neighbours_Å": {"S–S": 2.04, "Ni–S": 2.17, "Ni–Br": 2.32}, "neighbours": {"Ni": "2 S at 2.17 Å and 4 Br (2 at 2.32 and 2 at 3.30 Å) [NiS₂Br₂ square, angles 84 to 96°; 2 more S at 3.36 Å]", "S1": "2 S at 2.04 and 2.13 Å (101° apart)", "S2": "2 S at 2.12 and 2.13 Å and 1 Ni at 2.17 Å", "S3": "2 S at 2.04 and 2.12 Å (99° apart)", "Br": "2 Ni at 2.32 and 3.30 Å (94° apart)"}, "lowest_mixture_of_other_formulas": [{"formula": "S", "share_of_atoms": 0.667}, {"formula": "NiBr2", "space_group": "R-3m", "share_of_atoms": 0.333, "formation_energy_eV_per_atom": -0.695, "structure_is_from": "the Materials Project"}], "energy_above_that_mixture_meV_per_atom": 97}, "notes_on_the_results": {"notes": ["DFT reaches this structure both by itself and after a learned potential has taken the relaxation's first steps. No distortion of lower symmetry was looked for, except any that an order of spins or orbitals brings, so the crystal may be unstable against one.", "Through its 2 S and 4 Br, Ni shares edges with 2 Ni.", "The strongest bonds, judged by their lengths, form chains, and the shortest contact between those is Ni–Br at 3.30 Å.", "The formation energy is relative to ferromagnetic fcc Ni, orthorhombic S₈ and solid Br₂.", "No lower state came from starting with parallel spins.", "The band gap is indirect, from the zone-boundary point k = (0.5, 0.5, 0.5) to the zone-boundary point k = (0.5, 0.5, 0). The least direct gap lies at the zone-boundary point k = (0.5, 0.5, 0). Here k is in the reciprocal axes of the conventional cell.", "At its size, the gap in r²SCAN+rVV10 is typically 20 to 40% too narrow, by our tests, and can be under half the real one."]}, "run_times": {"relaxation_and_ground_state": ["The learned potential PET-OMat, first guess at the structure, which DFT may not use (9 atoms): 7 s on 4 vCPUs (AMD EPYC).", "r²SCAN+rVV10 single point, 4 runs (9 atoms): from 7 s (45 k-points, spin-polarised) to 14 s (72 k-points, spin-polarised, light settings) on 16 vCPUs (Intel Xeon), summing to 40 s.", "r²SCAN+rVV10 single point, 2 runs (9 atoms): 15 s (72 k-points, light settings) and 35 s (45 k-points, spin-polarised) on 4 vCPUs (Intel Xeon).", "r²SCAN+rVV10 relaxation, 5 runs (9 atoms): from 6 s (200 k-points, 2 steps) to 15 s (45 k-points, 12 steps) on 16 vCPUs (Intel Xeon), summing to 53 s.", "r²SCAN+rVV10 single point with band energies, 3 runs (9 atoms, 120 k-points): from 6 s (bands at 30 k-points) to 9 s (bands at 344 k-points) on 16 vCPUs (Intel Xeon), summing to 22 s.", "Together these used 34 vCPU-minutes."]}}